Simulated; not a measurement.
{"formula": "ScHfZrRh", "space_group": "P4mm", "property": "relaxed structure and formation energy", "method": {"name": "r²SCAN", "program": "dft", "known_error": "On alloys and other crystals with few anions or none in our tests, it missed measured formation enthalpies by 0.05 eV per atom and volumes by 1.5% on average. Its competing phases and elements may have used any of our builds. Put on one zero, their energies agreed within 0.13 meV per atom in nine of ten, but about one magnetic run in fifty ended in another state."}, "notes": ["A learned potential took the relaxation's first steps, and DFT finished it. No distortion of lower symmetry was looked for, except any that an order of spins or orbitals brings, so the crystal may be unstable against one.", "The values with spin–orbit coupling rest on a further run, with no atom moved and the spins started along c. All the others leave it out.", "The hull is built from a list of measured and predicted phases of these elements, in the same method. Most of those were relaxed by a learned potential and then loosely by DFT, which in a few left the potential's cell as it was.", "In our tests the cohesive energies of 22 transition metals missed by 0.4 eV per atom on average, and a compound carries its elements' errors in proportion.", "The states at the Fermi level are averaged over about 0.1 eV.", "Our list of phases has no other structure of this formula, so none was compared."], "caution": "Some of these results are doubtful; see the notes after them.", "structure": {"cell": {"a": 3.265, "c": 7.559}, "sites": [["Sc", "1a", 0, 0, 0], ["Hf", "1a", 0, 0, 0.42], ["Zr", "1b", 0.5, 0.5, 0.6943], ["Rh", "1b", 0.5, 0.5, 0.2107]], "relaxed_in": "r²SCAN", "before_relaxation": {"source": "a calculated one from the Alexandria database", "space_group": "P4mm", "cell": {"a": 3.287, "c": 7.48}, "sites": [["Sc", "1a", 0, 0, 0], ["Hf", "1a", 0, 0, 0.4256], ["Zr", "1b", 0.5, 0.5, 0.7011], ["Rh", "1b", 0.5, 0.5, 0.2178]]}}, "values": {"formation_energy_eV_per_atom": -0.485, "energy_above_hull_meV_per_atom": 64, "cohesive_energy_eV_per_atom": 5.87, "band_gap_eV": 0.0, "states_at_fermi_level_per_eV_per_atom": 0.79, "unenhanced_sommerfeld_coefficient_mJ_per_K2_per_mol_of_atoms": 1.86, "density_g_per_cm3": 8.61, "volume_Å3_per_atom": 20.14, "magnetic_order": "ferromagnetic", "kind_of_order_is_decided_in_this_method": false, "net_moment_μB_per_formula_unit": 0.72, "formation_energy_with_spin_orbit_eV_per_atom": -0.487, "band_gap_with_spin_orbit_eV": 0.0, "states_at_fermi_level_with_spin_orbit_per_eV_per_atom": 0.8, "dimensions_of_bonding": 3, "is_polar": true, "nearest_neighbours_Å": {"Hf–Rh": 2.8, "Sc–Rh": 2.8, "Hf–Zr": 3.1}, "neighbours": {"Sc": "4 Rh at 2.80 Å, 1 Hf at 3.17 Å, 4 Sc at 3.26 Å and 4 Zr at 3.27 Å", "Hf": "4 Rh at 2.80 Å, 4 Zr at 3.10 Å, 1 Sc at 3.17 Å and 4 Hf at 3.26 Å", "Zr": "4 Hf at 3.10 Å, 4 Zr at 3.26 Å and 4 Sc at 3.27 Å", "Rh": "4 Hf at 2.80 Å, 4 Sc at 2.80 Å and 4 Rh at 3.26 Å"}, "shortest_distances_of_other_pairs_Å": {"Zr–Rh": 3.66}, "lowest_mixture_of_other_formulas": [{"formula": "ScRh", "space_group": "Pm-3m", "share_of_atoms": 0.5, "formation_energy_eV_per_atom": -1.075, "structure_is_from": "the Materials Project"}, {"formula": "HfZr2", "space_group": "P6/mmm", "share_of_atoms": 0.375, "formation_energy_eV_per_atom": -0.03, "structure_is_from": "OQMD"}, {"formula": "Hf", "share_of_atoms": 0.125}], "energy_above_that_mixture_meV_per_atom": 64}, "notes_on_the_results": {"notes": ["The formation energy is relative to hcp Sc (ferromagnetic in r²SCAN, unlike the real metal; the moments lower that metal by about 40 meV per Sc atom), hcp Hf, ω-Zr (lower in r²SCAN than its usual form) and fcc Rh.", "The magnetic order is undecided, since the lowest states are too close to rank with confidence. DFT often gives a metal weak moments that the real one lacks, so this one's may not be real."]}, "run_times": {"relaxation_and_ground_state": ["The learned potential PET-MAD, first guess at the structure, which DFT may not use (4 atoms): 15 s on 4 vCPUs (AMD EPYC).", "r²SCAN single point, 9 runs: from 11 s (4 atoms, 384 k-points, light settings) to 69 s (8 atoms, 192 k-points, spin-polarised, light settings) on 4 vCPUs, summing to 4.2 min.", "r²SCAN single point (8 atoms, 1,350 k-points, spin-polarised): 29 s on 16 vCPUs (AMD EPYC).", "r²SCAN relaxation (4 atoms, 486 k-points, spin-polarised, 5 steps): 35 s on 4 vCPUs (Intel Xeon).", "r²SCAN relaxation (4 atoms, 2,700 k-points, spin-polarised, 5 steps): 47 s on 16 vCPUs (AMD EPYC).", "r²SCAN single point with band energies (4 atoms, 2,700 k-points, bands at 228 k-points, spin-polarised): 20 s on 16 vCPUs (AMD EPYC).", "r²SCAN single point with density of states (4 atoms, 2,000 k-points, spin-polarised): 21 s on 16 vCPUs (AMD EPYC).", "r²SCAN+SOC single point with density of states (4 atoms, 2,000 k-points): 64 s on 16 vCPUs (AMD EPYC).", "Together these used 69 vCPU-minutes."]}}